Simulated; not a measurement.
{"formula": "Ba3MgNb2O9", "space_group": "P-3m1", "property": "relaxed structure and ground state", "method": {"name": "RPBE", "program": "dft", "in_general": "The crystal is relaxed with density functional theory in a plane-wave PAW code, using RPBE, a GGA functional, with spin. DFT starts from a learned potential's guess (PET-MAD or PET-OMat) where that lies near the starting structure, and from the starting structure too where the guess goes far. A few collinear magnetic orders are tried wherever a moment survives, and the relaxation keeps the starting symmetry unless such an order lowers it. All this is at 0 K, for perfectly ordered crystals, without zero-point energy, spin–orbit coupling, a Hubbard U or long-range dispersion forces."}, "structure": {"cell": {"a": 5.883, "c": 7.218}, "sites": [["Ba", "1a", 0, 0, 0], ["Ba", "2d", "1/3", "2/3", 0.3296], ["Mg", "1b", 0, 0, 0.5], ["Nb", "2d", "1/3", "2/3", 0.8206], ["O", "3e", 0.5, 0, 0], ["O", "6i", 0.1728, 0.8272, 0.6757]], "relaxed_in": "RPBE", "starting_structure": "a measured one from the Crystallography Open Database", "before_relaxation": {"space_group": "P-3m1", "cell": {"a": 5.775, "c": 7.088}, "sites": [["Ba", "1a", 0, 0, 0], ["Ba", "2d", "1/3", "2/3", 0.3319], ["Mg", "1b", 0, 0, 0.5], ["Nb", "2d", "1/3", "2/3", 0.8208], ["O", "3e", 0.5, 0, 0], ["O", "6i", 0.1706, 0.8294, 0.6743]]}}, "values": {"volume_Å3_per_atom": 14.42, "density_g_per_cm3": 5.88, "formation_energy_eV_per_atom": -2.74, "band_gap_eV": 2.84, "least_direct_gap_eV": 2.99, "magnetic_order": "none"}, "measured": ["Measured at an unlisted temperature: a = 5.775 Å and c = 7.088 Å (Lufaso, Chemistry of Materials, 2004; COD 4000398). The relaxed volume is 5.7% larger. In the measured cell, the relaxed fractional coordinates put every atom within 0.03 Å of its measured place."], "notes_on_the_results": {"notes": ["Relaxed Ba₃MgNb₂O₉: space group P-3m1, 15 atoms in the primitive cell, 14.42 Å³ per atom, 5.88 g/cm³", "Neighbours: Ba1 has 12 O (6 at 2.93 and 6 at 2.94 Å) [BaO₁₂ cuboctahedron]. Ba2 has 12 O (3 at 2.92, 6 at 2.94 and 3 at 2.99 Å) [BaO₁₂ cuboctahedron]. Mg has 6 O at 2.17 Å [MgO₆ octahedron]. Nb has 6 O (3 at 1.94 and 3 at 2.14 Å) [NbO₆ octahedron, uneven bonds, angles 87 to 94°]. O1 has 2 Nb at 2.14 Å (180° apart) and 4 Ba (2 at 2.92 and 2 at 2.94 Å). O2 has 1 Nb at 1.94 Å, 1 Mg at 2.17 Å and 4 Ba (1 at 2.93, 2 at 2.94 and 1 at 2.99 Å). The shortest Ba–Nb distance is 3.54 Å and Ba–Mg 3.61 Å.", "Formation energy: −2.740 eV per atom, from bcc Ba (space group Im-3m), hcp Mg (space group P6_3/mmc), bcc Nb (space group Im-3m) and O₂ molecules.", "Magnetism: no moments survive from a start with parallel spins.", "Band gap (RPBE): 2.84 eV, indirect, from A to Γ. The least direct gap is 2.99 eV, at Γ."]}, "run_times": {"this_calculation": ["RPBE single point, 2 runs (15 atoms): 10 s (4×4×4 k-mesh, spin-polarised) and 14 s (240 k-points) on 4 vCPUs (Intel Xeon).", "RPBE relaxation (15 atoms, 4×4×4 k-mesh, 6 steps): 14 s on 4 vCPUs (Intel Xeon).", "RPBE single point with band energies, 2 runs (15 atoms, 4×4×4 k-mesh): 8 s (bands at 7 k-points) and 11 s (bands at 39 k-points) on 4 vCPUs (Intel Xeon).", "Together these used 3.8 vCPU-minutes."]}}